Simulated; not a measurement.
{"formula": "Ni3CdN", "space_group": "Pm-3m", "property": "optical response and colour of a metal", "method": {"name": "r²SCAN", "program": "dft", "known_error": "In our tests on 21 metals, its reflectance near 633 nm missed the measured one by 4 percentage points in the median, but by 19 to 28 in copper, TiN and AuAl₂, and in an earlier test by 38 in VN."}, "notes": ["The spectrum is that of independent particles, without local fields or spin–orbit coupling. The free electrons' damping isn't calculated, but taken as 0.1 eV. The transitions between bands are smeared by 0.1 eV, and their lifetimes, which would smooth peaks and dips, are left out.", "A reflectance is a flat surface's at normal incidence, and the colour is that of its mirror reflection in daylight. They and ε are means over polarisations. The film is free-standing and has that mean ε, and the sunlight is AM1.5G. The sphere is far smaller than the wavelength, and a value for a range is a mean over photon energy.", "The lowest plasmon is taken as the first energy at which ε₁ rises through zero with an ε₂ under 2, or under 5 if that zero is sharp. The strongest peak of energy loss can lie far higher. Over 8 eV ε₁ often grazes zero, so the plasmon can be many eV wide, and another zero could have counted. Its energy hasn't been tested against measurement."], "values": {"unscreened_plasma_energy_of_free_electrons_eV": 3.54, "lowest_plasmon_eV": 11.01, "interband_onset_eV": null, "reflectance_percent": {"450 nm": 38, "550 nm": 35, "633 nm": 39, "650 nm": 39}, "permittivity_at_633_nm": {"ε1": 3.2, "ε2": 11}, "interband_ε2": {"0.5 eV": 68, "0.75 eV": 17, "1 eV": 12, "1.25 eV": 16, "1.5 eV": 12, "2 eV": 10, "3 eV": 11, "5 eV": 11}, "colour_CIELAB": {"L*": 67, "a*": 3, "b*": -1, "C*": 4}, "sunlight_absorbed_by_an_opaque_piece_percent": 53, "daylight_through_a_10_nm_film_percent": 41, "absorption_of_a_small_sphere_in_water_um2_per_um3": {"400 to 700 nm": 16, "700 to 1350 nm": 9.9}, "mean_interband_ε2_from_800_to_2500_nm": 19}, "structure": {"cell": {"a": 3.817}, "sites": [["Ni", "3c", 0, 0.5, 0.5], ["Cd", "1a", 0, 0, 0], ["N", "1b", 0.5, 0.5, 0.5]], "relaxed_in": "r²SCAN", "starting_structure": "a measured one from the Crystallography Open Database"}, "ground_state": {"method": "r²SCAN", "program": "dft", "energy_above_hull_meV_per_atom": 0, "magnetic_order": "none"}, "notes_on_the_results": {"notes": ["The mean ε₁ first rises through zero at 1.17 eV, but with an ε₂ of 14 that is too damped to count as a plasmon. The lowest zero that is sharp, or has little loss, is the plasmon at 11.01 eV.", "Up to 8 eV, the mean ε₂ of the transitions between bands has a local peak of 12 at 4.8 eV. It is already over 1 at 0.3 eV, the lowest energy that is looked at, so no onset is given. A clear window, in which it stays under 1 just above the plasmon, is looked for only where the plasmon lies under 5 eV.", "The absorption of a small sphere of it in water has no strong, clear peak between 0.5 and 5 eV, but rises to 47 μm² per μm³ by 5 eV. The sphere's plasmon needs ε₁ near −3.5 and a small ε₂."]}, "run_times": {"this_property": ["r²SCAN single point with independent-particle optics (5 atoms, 1,024 k-points, 34 empty bands): 2.3 min on 4 vCPUs (AMD EPYC)."]}}